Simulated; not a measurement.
{"fragment": "H", "formula": "H", "covered_by": "Si*, 3 in the cell, or 2.6 a nm²", "face": "NiSi(111)", "about": "Part of a network of reactions for the thermal atomic layer deposition of NiSi on itself. The slab was cut from the crystal at rev-vdW-DF2's lattice (a = 5.156, b = 3.364, c = 5.600 Å), and is 8.2 Å thick, with its lowest 57% of atoms held and Ni and Si outermost. In rev-vdW-DF2 it had the lowest surface energy, by only 1 to 3%, of 39 endings of 9 low-index faces that aren't polar, each in its smallest cell, at chemical potentials midway between those of the film's equilibria with its two neighbouring solids. In rev-vdW-DF2's tests of this slab with Cl, CO and an adatom, a finer k-mesh than the energies' moved an energy of adsorption by up to 0.01 eV (0.8%), a wider cell (where the site was the same) by 0.009 eV (0.7%), and more held layers by 0.03 eV (2.3%), where the percentages are of those energies' mean size.", "method": "Plane-wave PAW DFT in our DFT code. rev-vdW-DF2 made the structures and vibrations, from starts that learned potentials proposed, and r²SCAN+rVV10, optB88-vdW and RPBE are single points on those structures. optB88-vdW is close kin to rev-vdW-DF2, so their agreement shows little. RPBE has no dispersion, so it binds large fragments too weakly, to the slab and to each other. A star marks what is adsorbed. Energies are electronic, with no zero-point energy unless they say so. PET-MAD ran with D3 dispersion. The slab is Ni42Si48, with its lowest 51 atoms held, in a cell of 1.16 nm² by 22.5 Å, with a dipole correction. Its k-mesh is 2×2 shifted for structures and 3×3 shifted for energies, which are extrapolated from a Gaussian smearing of 0.2 eV. Each energy had a search for lower electronic states. rev-vdW-DF2's also tested for a magnet, and the other methods have spin only where it found one. In a bond or a structure the slab's atoms are marked (s) and the layer's (l), and z is from the slab's highest atom under the layer alone. Atoms count as bonded within 1.22 times the sum of their covalent radii plus 0.1 Å, and hollows of different stacking aren't told apart. Wavenumbers are with the slab held still, so by the reduced mass the stretch of a bond to one of its atoms is too low, by up to about half where that atom is much the lighter. The layer is held still too, so the stretch of a heavy atom's bond to one of its light atoms can be several times too low. The layer serves as the surface. Its atoms stay near their places in the lowest arrangement found in which all touch the slab, and none of the slab's moves by over about 1.8 Å. Each energy is taken against that layer alone. Whatever the equation names is added to the whole layer. Whether such a layer would form, or last at a process's temperature, isn't tested here.", "the_layer_alone_in_rev-vdW-DF2": {"copies_by_their_bonds": {"Si to 2 Ni and 3 Si": 3}}, "known_errors": ["Against 9 binding energies of H, O and small molecules on Ru, Rh and Ir, derived from measurements, the mean absolute error was 0.33 eV (29% of the mean size) in rev-vdW-DF2, 0.49 (43%) in r²SCAN+rVV10, 0.33 (29%) in optB88-vdW and 0.29 (25%) in RPBE. In rev-vdW-DF2, all of them were too strong. RPBE's error is mostly that of NH₃ and two alkanes, which it binds too weakly or not at all. In rev-vdW-DF2, 7 differences between them of over 0.2 eV (0.61 on average) were 25% off, and 100% had the right sign. So rev-vdW-DF2 missed our pass mark (0.2 eV and 25%, with differences under 50% off and 85% right in sign). Trends between faces are barely tested. No measured case had a halogen, a precursor or a large ligand, or was on Mo or a compound.", "That check is of clean faces. Among spectators only two values were checked, water's binding among O on Ru and CO's barrier to burning among O on Rh (with 0.44 of a layer, against the measured 0.5), and the mean absolute error was 0.18 eV (20% of the mean size) in rev-vdW-DF2, 0.33 (37%) in r²SCAN+rVV10, 0.18 (21%) in optB88-vdW and 0.27 (30%) in RPBE. These are too few for a pass.", "A lower arrangement may exist. A fragment that is no step's reactant has seldom had such a start.", "Of 161 random states and tops on covered faces, a search twice as long from another seed found one lower by over 0.1 eV for 29 (18%), by 1.12 eV at most, and only a higher one for 25. It found one for 1 of the 2 that had none.", "In 14 random cases with no spin in the narrower cells, VASP's r²SCAN+rVV10 gave the saddles' heights over their two ends within 0.008 eV of this program's on average (1.0% of their mean size), and 0.04 eV at worst."], "search": "The learned potential PET-MAD relaxed 32 starts. Another learned potential relaxed the lowest again, with more starts. DFT relaxed 2 of the proposed structures.", "reaction": "0.5 H2(g) → H*", "its_energy_eV": {"covered": {"rev-vdW-DF2": -0.34, "r²SCAN+rVV10": -0.44, "optB88-vdW": -0.35, "RPBE": -0.29, "range": "0.15 eV, 42% of their mean size (0.10 eV without RPBE)", "signs": "agree"}, "clean": {"rev-vdW-DF2": -0.61, "r²SCAN+rVV10": -0.74, "optB88-vdW": -0.61, "RPBE": -0.53}}, "rise_from_the_clean_face_eV": {"rev-vdW-DF2": 0.26, "r²SCAN+rVV10": 0.3, "optB88-vdW": 0.26, "RPBE": 0.24, "range": "0.06 eV, 23% of their mean size (0.04 eV without RPBE)", "signs": "agree"}, "in_rev-vdW-DF2": {"bonded": "H to 1 Si", "bonded_on_the_clean_face": "H to 1 Si", "bonds_to_the_slab_Å": {"H1–Si(l)": [1.5]}, "bader_charge_e": -0.6, "work_function_eV": {"the_layer_alone": 4.85, "with_it": 4.82}, "wavenumbers_cm-1": "511 552 2029", "structure_Å": "H1 0.00 0.00 1.92; Si(l) 0.02 -0.67 0.57"}, "run_times": ["a search for a fragment's layers with the learned potential PET-MAD (111 atoms): 1,681 s on 16 vCPUs (AMD EPYC).", "anneals by molecular dynamics, and relaxations with a learned potential, and not DFT (93 atoms): 109 s on one shared H100.", "relaxations with a learned potential, and not DFT, 2 runs (93 to 94 atoms): 1 to 4 s each on one shared H100.", "rev-vdW-DF2 relaxation of a slab in our DFT code, 4 runs (93 to 94 atoms): 56 to 121 s each on 16 vCPUs (AMD EPYC, Intel Xeon).", "rev-vdW-DF2 single point on a slab in our DFT code, with a search for lower electronic states, 4 runs (93 to 94 atoms): 76 to 621 s each on 16 vCPUs (AMD EPYC, Intel Xeon).", "a search for a fragment's poses with the learned potential PET-MAD (94 atoms): 111 s on 16 vCPUs (Intel Xeon).", "r²SCAN+rVV10 single point on a slab in our DFT code, with a search for lower electronic states, 2 runs (93 to 94 atoms): 134 to 197 s each on 16 vCPUs (AMD EPYC, Intel Xeon).", "optB88-vdW single point on a slab in our DFT code, with a search for lower electronic states, 2 runs (93 to 94 atoms): 39 to 63 s each on 16 vCPUs (AMD EPYC, Intel Xeon).", "RPBE single point on a slab in our DFT code, with a search for lower electronic states, 2 runs (93 to 94 atoms): 30 to 72 s each on 16 vCPUs (AMD EPYC, Intel Xeon).", "rev-vdW-DF2 force constants of an adsorbate by finite differences in our DFT code (94 atoms): 84 s on 16 vCPUs (AMD EPYC)."]}